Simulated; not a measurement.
{"formula": "AgCuInGaTe4", "space_group": "I-4", "property": "point defect", "of": {"defect": "Te vacancy"}, "method": {"name": "HSE06 supercell at one k-point, with the atoms held where r²SCAN+rVV10 left them after a search in PBEsol, and corrected for its size", "program": "VASP 6.6.1, with our DFT code for the band gap and the permittivities, and pydefect 0.10.1 for the correction", "known_error": "Seven anion vacancies' levels were 0.5 eV from measured ones on average."}, "notes": ["Charges from +2 to −2 were calculated, in a supercell of 48 atoms whose images lie 11.6 Å apart. There, at one mean-value k-point, away from Γ, VASP relaxed 13 defect structures with PBEsol, and then, with r²SCAN+rVV10, the best at each charge that the defect held. A relaxation stops, often at its first step in the second functional, once it is predicted to gain under 4 meV more in the first or 8 meV in the second, and that gain is counted. One that runs out of steps may have up to 50 meV left. The size correction (after Kumagai and Oba) uses a static permittivity of 12.8 to 13.4 by axis.", "Only the nearest neighbours are listed, so longer bonds may be left out.", "The remaining notes are on the crystal's structure and ground state.", "r²SCAN+rVV10 puts Cu's and Ag's filled d levels too high, so such a compound's gap is typically 0.6 to 1.1 eV too narrow, and can close.", "With spin–orbit coupling a gap in r²SCAN+rVV10 is usually too narrow, so it needn't be nearer the real one than the gap without."], "caution": "Some of these results are doubtful; see the notes after them.", "values": {"host_band_gap_eV": 1.1, "stable_charges": [2, 0, -1, -2], "transition_levels": [{"charges": "+2/0", "above_valence_band_eV": 0.11, "below_conduction_band_eV": 1.0}, {"charges": "0/-1", "above_valence_band_eV": 0.8, "below_conduction_band_eV": 0.31}, {"charges": "-1/-2", "above_valence_band_eV": 0.94, "below_conduction_band_eV": 0.16}]}, "structure": {"cell": {"a": 6.256, "c": 12.25}, "sites": [["Ag", "2a", 0, 0, 0], ["Cu", "2c", 0, 0.5, 0.25], ["In", "2d", 0, 0.5, 0.75], ["Ga", "2b", 0, 0, 0.5], ["Te", "8g", 0.2241, 0.2581, 0.3744]], "relaxed_in": "r²SCAN+rVV10", "starting_structure": "a calculated one from the Materials Project"}, "ground_state": {"method": "r²SCAN+rVV10", "program": "our DFT code", "energy_above_hull_meV_per_atom": 5, "magnetic_order": "none"}, "notes_on_the_results": {"notes": ["VASP then ran HSE06 on five of the defect's structures and on the perfect cell, with the atoms held. Those are the states that were stable in r²SCAN or might become so, and the hybrid hasn't tested any other charge. The valence-band top is the perfect cell's highest level, moved by r²SCAN's step from its k-point to the true top, and the gap of 1.1 eV is HSE06's by our DFT code. These values leave out spin–orbit coupling, which narrows the ground state's gap by 0.18 eV.", "As the Fermi level rises through the gap, the defect's charge goes from +2 to 0, then −1, then −2. (+2/0) lies 0.11 eV above the valence-band top and 1.00 eV below the conduction-band bottom. It takes more than one electron at once (negative U), and there the charge +1 lies 0.71 eV higher. (0/−1) lies 0.80 eV above the valence-band top and 0.31 eV below the conduction-band bottom. (−1/−2) lies 0.94 eV above the valence-band top and 0.16 eV below the conduction-band bottom.", "Counting from the valence-band top, the study from r²SCAN+rVV10's energies, in the same gap, has (0/−2) at 0.76 eV.", "At a charge of +2, its nearest Cu (at first 2.57 Å away) moves about 0.65 Å outwards, its nearest Ga (at first 2.63 Å away) moves about 0.6 Å outwards, its nearest Ag (at first 2.76 Å away) moves about 0.55 Å outwards, and its nearest In (at first 2.81 Å away) moves about 0.7 Å outwards. At a charge of 0, its nearest Cu (at first 2.57 Å away) moves about 0.6 Å outwards, its nearest Ga (at first 2.63 Å away) moves about 0.45 Å inwards, its nearest Ag (at first 2.76 Å away) moves about 0.45 Å outwards, and its nearest In (at first 2.81 Å away) moves about 0.8 Å inwards. At a charge of −1, with one unpaired electron and 54% of the atoms' spin on one Ga, one In and two Te, one Ag atom nearby moves 1.3 Å towards the site, and then has 1 Ga at 2.65 Å, 1 In at 2.85 Å and 2 Te at 2.99 to 3.03 Å. At a charge of −2, one Ag atom nearby moves 1.2 Å towards the site, and then has 1 Ga at 2.61 Å, 1 In at 2.84 Å and 2 Te at 2.96 to 3.02 Å.", "That near the valence-band top, and at so high a charge, (+2/0) may not lie in the gap at all, given the error of the correction for the cell's size. That near the conduction-band bottom, and at so high a charge, (−1/−2) may not lie in the gap at all, given the error of the correction for the cell's size.", "The charge −1 is stable by only 0.07 eV, which is within this method's error, so it may not be stable at all."]}, "run_times": {"this_property": ["Our DFT code, r²SCAN single point, 2 runs (8 atoms): 13 s (36 k-points) and 27 s (144 k-points) on 4 vCPUs (Intel Xeon Platinum 8488C).", "Our DFT code, r²SCAN single point with band energies, 3 runs (8 atoms): from 14 s (5×5×5 k-mesh, bands at 3 k-points) to 46 s (75 k-points, bands at 4 k-points) on 4 vCPUs, summing to 1.7 min.", "Our DFT code, HSE06 single point with band energies (8 atoms, 75 k-points, bands at 1 k-point): 69 s on 16 vCPUs (Intel Xeon).", "Our DFT code, r²SCAN DFPT Γ-point phonons, permittivity and Born charges with their ground state (8 atoms, 144 k-points, further k-points of its own for the field's response): 2.8 min on 16 vCPUs (Intel Xeon).", "pydefect, finite-size charge corrections, 20 runs: 2 to 3 s each on 4 vCPUs, summing to 52 s.", "Its runs, timed or not, include those on the perfect crystal, and the semilocal search for the defect's structures."]}}